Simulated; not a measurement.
{"formula": "Ru2B3", "space_group": "P6_3/mmc", "property": "surface energy and work function", "of": {"face": "(1 0 -1 1)", "termination": "B, with B at 0.13 Å and RuB at 0.55 Å beneath it as cut"}, "method": {"name": "r²SCAN on a slab", "program": "dft", "known_error": "In our r²SCAN tests, work functions were 0.2 eV too low on average and up to 0.7 (37 faces of 16 crystals), and five elements' mean surface energies within 21% of measurement; compounds' are untested."}, "notes": ["The surface stress is rough: in our test on one face of a metal, it went from 0.8 to 1.9 N/m with the mesh and the thickness.", "The cut breaks 26.4 Ru–B (2.18 to 2.19 Å), 21.1 Ru–Ru (2.91 Å) and 7.9 B–B (1.85 Å) bonds per nm², for the two new faces together.", "The slab is bare and stoichiometric. A learned potential (PET-OMat) chose its cut and starting positions, from which r²SCAN relaxed it. A reconstruction may have been missed, and no other thickness was tried."], "values": {"surface_energy_J_per_m2": 3.0, "work_function_eV": 5.37, "tensile_surface_stress_averaged_over_directions_N_per_m": 1.0, "outer_atoms_move_out_from_slab_middle_A": {"B": -0.28}}, "structure": {"cell": {"a": 2.907, "c": 12.769}, "sites": [["Ru", "4f", "1/3", "2/3", 0.64], ["B", "2c", "1/3", "2/3", 0.25], ["B", "4f", "1/3", "2/3", 0.0307]], "relaxed_in": "r²SCAN", "starting_structure": "a measured one from the Crystallography Open Database", "slab": {"atoms": 50, "thickness_A": 12.4, "surface_cell": {"a": 2.91, "b": 13.1, "gamma": 83.6}}}, "ground_state": {"method": "r²SCAN", "program": "dft", "energy_above_hull_meV_per_atom": 0, "magnetic_order": "none"}, "run_times": {"this_property": ["The learned potential PET-OMat, first guess at the structure, which DFT may not use (10 atoms): 13 s on 4 vCPUs (Intel Xeon).", "The learned potential PET-OMat, screening and relaxations of candidate slabs, 3 runs (at most 112 atoms): from 25 s (1 face) to 5.8 min (15 faces) on 16 vCPUs (AMD EPYC), summing to 11 min.", "r²SCAN relaxation in a fixed cell, 3 runs (cell with vacuum): from 2.3 min (20 atoms, 104 k-points, 7 steps) to 6.8 min (50 atoms, 39 k-points, 6 steps) on 16 vCPUs, summing to 12 min.", "r²SCAN relaxation in a fixed cell (10 atoms, 169 k-points, cell with vacuum, 4 steps): 54 s on 4 vCPUs (Intel Xeon).", "r²SCAN single point, 4 runs: from 27 s (20 atoms, 1,254 k-points) to 2.2 min (50 atoms, 95 k-points, cell with vacuum) on 16 vCPUs, summing to 4.7 min.", "r²SCAN single point, 4 runs (10 atoms): from 26 s (2,166 k-points) to 97 s (2,565 k-points) on 4 vCPUs, summing to 3.4 min.", "Together these used 7.8 vCPU-hours.", "These runs were for 4 cuts of its faces together."]}}